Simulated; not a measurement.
{"formula": "TlCu2RuCl8", "space_group": "P-1", "property": "refractive index and optical absorption", "method": {"name": "r²SCAN+rVV10 by independent particles, moved to HSE06's gap, without excitons, local fields, phonons or spin–orbit coupling", "program": "dft", "known_error": "Our tests don't cover a spectrum that fails its checks."}, "notes": ["The remaining notes are on the crystal's structure and ground state.", "r²SCAN binds monovalent Cu in halides too weakly against divalent Cu and the metal, by 0.3 to 0.5 eV for each Cu atom in our tests against measurement. So it makes the real CuCl, CuBr and CuI unstable, and halides with less Cu too stable.", "Without a U, the gap in r²SCAN+rVV10 of a compound with moments on an open d shell can be several times too narrow.", "The magnetic orders were compared without spin–orbit coupling, which is strong on Ru, and can change which is lowest.", "r²SCAN+rVV10 can choose the wrong magnetic order, or give one to a crystal that really has none."], "caution": "Some of these results are doubtful; see the notes after them.", "values": {"refractive_index_at_589_nm": null, "onset_of_direct_absorption_at_1_per_μm_eV": null}, "structure": {"cell": {"a": 5.933, "b": 6.401, "c": 8.026, "alpha": 72.73, "beta": 80.71, "gamma": 84.94}, "sites": [["Tl", "1a", 0, 0, 0], ["Cu", "2i", 0.474, 0.5248, 0.8081], ["Ru", "1g", 0, 0.5, 0.5], ["Cl", "2i", 0.0812, 0.5167, 0.7751], ["Cl", "2i", 0.1638, 0.8301, 0.3664], ["Cl", "2i", 0.3514, 0.3078, 0.4607], ["Cl", "2i", 0.5118, 0.7698, 0.9592]], "relaxed_in": "r²SCAN+rVV10", "starting_structure": "a calculated one from the Alexandria database"}, "ground_state": {"method": "r²SCAN+rVV10", "program": "dft", "energy_above_hull_meV_per_atom": 49, "magnetic_order": "antiferromagnetic", "kind_of_order_is_decided_in_this_method": false}, "notes_on_the_results": {"notes": ["The unshifted direct gap is under 0.15 eV. The dipoles grow as one over that gap, and a shift doesn't shrink them, so the absorption near the edge can be far too high. So none of the figures in these notes is given as a value.", "Optical spectrum by independent particles, in the DFT code with r²SCAN+rVV10, without excitons, local fields, phonons or spin–orbit coupling. Every transition is moved up by 0.64 eV, which makes the least direct gap 0.74 eV, as in HSE06. The band gap in HSE06 is 0.72 eV, and without phonons nothing is absorbed between the two.", "The transition across r²SCAN+rVV10's least direct gap is weak: its Kane energy 2|p|²/m is 0.02 eV, as a mean over polarisations. No transition at that point up to 3.0 eV higher has a mean Kane energy of 1 eV.", "Averaged over polarisations, absorption reaches 1 per μm (10⁴ cm⁻¹) at 0.74 eV, which is 0.02 eV above the band gap of 0.72 eV, and 10 per μm at 0.85 eV. At 589 nm (2.10 eV) it is 15 per μm.", "Some polarisation reaches 1 per μm at 0.74 eV, and at 1.21 eV all of them do, a spread of 0.47 eV. The first polarisation lies at 42° from c and the last at 7° from b, 78° apart.", "Up to 8 eV, the mean ε₂, smoothed by 0.1 eV, has 5 peaks, of which the lowest in energy and the most prominent are 10 at 0.9 eV, 5.5 at 1.6 eV, 2.5 at 3.2 eV and 3.7 at 7.2 eV.", "With the ions held, the mean permittivity is 8.73 in the static limit, for a long-wave index of 2.95 and a birefringence of 1.067. At 589 nm the mean refractive index is 1.81 (1.38 at 17° from c, 1.76 at 15° from a and 2.24 at 31° from b), with a birefringence of 0.856. That photon's energy lies above the direct gap, so the index there is the real part of a complex one, and can change fast with the wavelength. The mean index rises by 0.0416 from 656 to 486 nm, for an Abbe number of 19.7, which doesn't count, since the crystal absorbs at or near those wavelengths.", "Sunlight (AM1.5G) offers 59.8 mA/cm² above the band gap of 0.72 eV, of which a film 500 nm thick on a mirror, with no reflection at its front, absorbs 58.3. With only the radiative loss of a perfect absorber with that gap, the film's efficiency would be 23.6%.", "The shift exceeds the gap that it corrects, so the strength of the absorption near the edge is uncertain. In a magnet one shift for all transitions is crude, and those within an ion's own shell, which colour many such crystals, are missing. With Tl, spin–orbit coupling could lower the edge by anything from almost nothing to about 1.2 eV, and no value from this spectrum is corrected for that. If p, d or f levels of Tl form a band edge, spin–orbit coupling mixes them, which can brighten a weak or forbidden transition, though not one that parity forbids, and can shrink the spread between polarisations.", "The remaining notes are on the crystal's structure and ground state.", "Started from a learned potential's guess instead, DFT relaxes the crystal into another form, with space group P-1 and 24.06 Å³ per atom, which is 8 meV per atom lower, and which the energy above the hull doesn't count."]}, "run_times": {"this_property": ["HSE06 single point with band energies, 3 runs (24 atoms, 18 k-points, spin-polarised): from 79 s (bands at 14 k-points) to 2.0 min (bands at 9 k-points) on 32 vCPUs (Intel Xeon), summing to 4.7 min.", "PBEsol+U single point, 6 runs (24 atoms, 6 k-points, spin-polarised): 12 to 16 s each on 4 vCPUs (Intel Xeon), summing to 85 s.", "PBEsol+U search for the lowest filling of the orbitals (24 atoms, 6 k-points, spin-polarised, light settings): 1.9 min on 4 vCPUs (Intel Xeon).", "r²SCAN+rVV10 single point with independent-particle optics (24 atoms, 168 k-points, 42-point k-mesh for the optics, 239 bands, k·p interpolation between the k-points, spin-polarised): 2.3 min on 16 vCPUs (Intel Xeon).", "r²SCAN+rVV10 single point with independent-particle optics (24 atoms, 168 k-points, 1 k-point for the optics, 40 empty bands, spin-polarised): 3.3 min on 16 vCPUs (Intel Xeon).", "Together these used 4.3 vCPU-hours."]}}